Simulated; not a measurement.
{"material": "amorphous Ge₈Se₉₂", "family": "infrared chalcogenide glasses", "design": {"base": "Se", "second": "Ge", "second_percent": 8, "third": null, "third_percent": 0, "fourth": null, "fourth_percent": 0}, "nominal_atomic_percent": {"Ge": 8.0, "Se": 92.0}, "method": "One cell of this glass, which learned potentials quenched from the melt and DFT then relaxed. One cell's values scatter about the glass's. The melts were cooled under a load, which was chosen to bring six trial glasses near their measured densities. So fast a quench leaves more disorder than a real glass has, and the composition may really crystallise or unmix. VASP then calculated the cells in r²SCAN+rVV10 at one k-point, without spin. A cell counts as relaxed if no force is over 0.15 eV/Å. A learned potential proposes how the ions follow a strain or a field, and directions in which it slides are pinned. That can leave one cell's modulus a fifth too high. The moduli are Voigt's averages, an upper bound. Neighbours are counted within 0.4 Å of the sum of their covalent radii but not across four-membered rings, and their means are over the atoms. The mean bond length averages each kind of bond's median. The formation energy is from the elements' crystals and molecules, whose runs had their own cutoff and k-meshes, with no correction. The electrons' responses are plain r²SCAN's. The spectrum is of independent electrons on a finer mesh, with the empty bands raised by HSE06's shift. Tauc's line is fitted where α is 100,000 to 400,000 per cm. The index is at 1550 nm, from that spectrum alone. The index leaves out the defects' absorption, below the Tauc gap or under 0.25 eV in r²SCAN. A nearly gapless cell's index can be a fifth from the others'.", "check_against_measurements": {"summary": "Against measurements on chalcogenide films and glasses, this method's mean error, and its root-mean-square error in a change, were: density 3% low and 4% (32 cases, and 1 with no value); Young's modulus 14% low and 20% (32 cases); index 7% high and 11% (18 cases); dielectric constant κ 4% high and 24% (8 cases, and 2 with no value); Tauc gap 22% low and 29% (27 cases). Over amorphous materials of all sorts, they were 1% high and 2% for 50 bond lengths, and 1% high and 13% for 53 coordination numbers. Between like materials the Tauc gap did no better than predicting no change. There were too few cases to judge dielectric constant κ. No formation energy or thermal conductivity was compared.", "properties": {"density": {"bar": "met", "least_change_taken_as_resolved": "10%"}, "Young's modulus": {"bar": "missed, with an error in a change of 20%, against a bar of 13% and 44% for predicting no change", "least_change_taken_as_resolved": "22%"}, "refractive index": {"bar": "missed, with an error in a change of 11%, against a bar of 3.5% and 22% for predicting no change", "least_change_taken_as_resolved": "13%"}, "mean bond length": {"bar": "missed, with an error in a change of 2.7% among films, against a bar of 2% and 22% for predicting no change", "least_change_taken_as_resolved": "4%"}, "mean coordination number": {"bar": "missed, with an error in a change of 13% (15% among films), against a bar of 10% and 69% for predicting no change", "least_change_taken_as_resolved": "17%"}}, "failed": {"Tauc gap, between like materials": "an error in a change of 29%, against a bar of 9% and 24% for predicting no change"}}, "atoms_in_the_cell": {"Ge": 8, "Se": 92}, "density_g_per_cm3": 4.122, "youngs_modulus_gpa": 10.202, "mean_coordination": 2.16, "mean_bond_length_angstrom": 2.366, "formation_energy_ev_per_atom": 0.03, "refractive_index": 2.551, "tauc_gap_ev": 1.523, "bulk_modulus_gpa": 9.116, "shear_modulus_gpa": 3.883, "hse06_gap_between_levels_at_gamma_ev": 1.889, "failures": ["It gave no response to a field. The electrons didn't reach self-consistency."], "structure_from_the_learned_potential": {"cubic_cell_side_angstrom": 14.549, "positions_angstrom": {"Ge": [[3.291, 13.465, 13.192], [6.251, 9.141, 3.505], [2.592, 2.082, 14.279], [2.76, 8.998, 2.874], [2.251, 5.057, 14.51], [1.349, 9.494, 9.805], [12.75, 8.363, 13.18], [2.169, 3.291, 7.662]], "Se": [[3.803, 6.659, 13.787], [1.311, 1.944, 3.783], [5.072, 7.201, 8.589], [0.996, 14.045, 12.827], [11.829, 6.2, 2.591], [7.168, 5.687, 13.155], [4.341, 12.736, 7.899], [11.007, 8.056, 7.063], [5.061, 4.879, 12.764], [10.629, 7.72, 12.308], [1.852, 10.9, 11.703], [7.703, 4.265, 3.738], [8.14, 9.851, 4.828], [3.622, 6.825, 3.12], [6.891, 10.283, 9.674], [0.841, 0.612, 0.342], [4.081, 7.688, 10.664], [12.234, 4.192, 11.31], [12.452, 4.427, 6.427], [0.246, 5.991, 0.787], [12.747, 2.823, 2.463], [10.203, 9.039, 1.049], [7.403, 2.392, 11.576], [5.804, 9.475, 14.215], [7.013, 8.339, 1.382], [11.002, 4.192, 3.443], [3.994, 11.989, 11.474], [8.331, 1.579, 6.825], [5.312, 7.336, 4.79], [9.106, 10.619, 9.131], [10.032, 6.988, 14.458], [14.114, 6.388, 13.096], [4.514, 0.935, 13.458], [5.242, 1.746, 4.633], [14.306, 13.318, 8.722], [10.919, 2.603, 10.349], [1.588, 0.18, 9.194], [10.191, 8.497, 9.205], [11.588, 0.627, 7.052], [3.23, 3.524, 1.486], [10.339, 2.311, 13.92], [2.017, 9.288, 0.626], [7.028, 12.938, 13.123], [7.45, 7.23, 11.343], [8.07, 12.598, 1.324], [11.46, 0.328, 0.046], [0.213, 3.457, 9.04], [9.712, 13.851, 6.727], [10.256, 4.523, 7.219], [2.446, 11.76, 6.89], [4.119, 3.896, 8.885], [12.607, 9.193, 0.848], [12.524, 0.748, 3.441], [4.07, 2.14, 10.448], [6.142, 0.989, 6.724], [12.381, 0.018, 9.194], [2.332, 9.551, 7.659], [12.453, 12.232, 4.695], [1.585, 11.542, 1.1], [6.998, 5.99, 9.421], [11.268, 11.628, 2.702], [6.664, 14.236, 2.171], [7.354, 10.528, 12.883], [4.426, 10.642, 3.44], [9.096, 12.109, 3.468], [1.841, 7.199, 10.219], [2.335, 0.975, 7.089], [11.076, 11.617, 6.418], [5.575, 4.053, 4.744], [13.399, 10.3, 11.954], [10.55, 12.206, 12.11], [12.111, 13.88, 12.607], [7.377, 8.326, 6.648], [9.558, 6.468, 6.074], [6.102, 1.011, 10.162], [2.446, 4.782, 5.839], [3.603, 12.661, 0.85], [12.383, 7.743, 4.288], [7.234, 3.477, 1.577], [13.519, 9.599, 9.713], [0.924, 9.676, 4.262], [8.639, 13.408, 11.477], [5.804, 9.969, 7.511], [6.18, 12.19, 6.537], [13.76, 5.373, 8.142], [0.721, 4.156, 4.348], [1.766, 3.62, 12.67], [8.242, 1.403, 1.488], [8.742, 3.622, 10.145], [14.323, 0.778, 5.077], [11.952, 3.933, 13.749], [0.064, 7.639, 5.036]]}}, "structure_relaxed_by_dft": {"cubic_cell_side_angstrom": 14.676, "positions_angstrom": {"Ge": [[3.33, 13.467, 13.31], [6.083, 8.838, 3.545], [2.524, 2.042, 14.227], [2.653, 9.107, 2.979], [2.181, 5.087, 14.415], [1.762, 9.456, 9.865], [13.04, 8.904, 13.151], [2.066, 3.342, 7.886]], "Se": [[3.86, 6.626, 13.885], [1.114, 2.14, 3.902], [5.772, 7.084, 8.878], [1.024, 13.916, 12.827], [11.955, 6.587, 2.538], [7.38, 5.235, 13.372], [4.704, 12.992, 8.343], [11.082, 7.707, 7.147], [5.177, 4.869, 12.865], [10.785, 8.466, 12.529], [1.851, 11.078, 11.632], [7.052, 4.327, 3.058], [8.134, 9.179, 4.699], [3.322, 6.849, 3.214], [7.543, 10.647, 9.575], [0.79, 0.527, 0.111], [4.749, 7.996, 10.746], [11.842, 4.737, 11.447], [12.608, 4.291, 6.361], [0.18, 6.174, 0.445], [12.579, 3.039, 2.545], [10.701, 9.796, 1.05], [7.713, 1.66, 11.568], [5.696, 9.305, 14.447], [6.817, 8.05, 1.433], [10.909, 4.631, 3.227], [4.147, 11.923, 11.682], [8.127, 1.982, 6.279], [4.94, 7.237, 4.924], [9.796, 10.632, 8.961], [10.157, 7.758, 14.675], [14.181, 6.787, 12.93], [4.488, 0.869, 13.5], [4.764, 1.714, 4.55], [14.526, 13.406, 8.959], [11.245, 2.68, 10.662], [1.543, 0.299, 9.49], [10.468, 8.405, 9.33], [11.692, 0.562, 7.345], [2.954, 3.506, 1.356], [10.051, 2.682, 14.06], [1.909, 9.404, 0.721], [7.237, 12.767, 13.23], [8.233, 6.482, 11.481], [7.575, 12.224, 2.013], [11.775, 1.169, 0.023], [0.086, 3.529, 9.232], [10.145, 13.673, 6.553], [10.405, 4.12, 7.127], [2.698, 12.088, 7.41], [4.085, 3.986, 9.024], [13.055, 9.641, 0.757], [12.389, 1.087, 3.762], [4.236, 2.254, 10.614], [6.049, 1.281, 6.654], [12.446, 14.377, 9.405], [2.836, 9.795, 7.776], [12.679, 12.421, 4.101], [1.554, 11.69, 1.157], [7.278, 5.366, 9.699], [11.032, 12.829, 2.41], [6.704, 14.232, 2.84], [7.364, 10.321, 13.23], [4.486, 10.594, 3.432], [9.239, 11.665, 3.542], [2.516, 7.298, 10.484], [2.291, 1.02, 7.352], [11.45, 11.783, 5.966], [5.104, 3.981, 4.471], [13.488, 10.55, 11.424], [10.94, 12.45, 13.299], [12.145, 14.41, 12.888], [7.267, 8.376, 6.792], [9.544, 6.164, 6.296], [6.079, 0.817, 10.143], [2.337, 4.882, 6.078], [3.615, 12.737, 0.885], [12.452, 7.992, 4.38], [6.727, 2.88, 1.285], [14.071, 9.161, 9.616], [0.942, 9.877, 4.47], [9.09, 12.656, 11.846], [6.305, 10.378, 7.578], [6.147, 13.471, 6.563], [13.735, 5.333, 8.145], [0.683, 4.377, 4.46], [1.771, 3.597, 12.582], [8.179, 1.112, 1.765], [9.023, 2.754, 9.874], [14.286, 1.064, 5.298], [11.132, 4.688, 13.808], [14.653, 7.881, 5.211]]}}, "run_times": ["melt and quench on a learned NEP in LAMMPS, and an anneal on PET-MAD-S 1.6, 6 runs (100 atoms): 702 to 1,463 s each on 4 vCPUs (AMD EPYC, Intel Xeon).", "r²SCAN+rVV10 relaxation in VASP, 6 runs (100 atoms): 547 to 2,781 s each on 16 vCPUs (AMD EPYC, Intel Xeon).", "r²SCAN response to a field in VASP, with no result, 2 runs: 156 to 4,173 s each on 16 vCPUs (AMD EPYC, Intel Xeon).", "r²SCAN+rVV10 elastic constants in VASP, 6 runs (100 atoms): 641 to 1,392 s each on 16 vCPUs (AMD EPYC, Intel Xeon).", "HSE06 levels in VASP, 4 runs (100 atoms): 151 to 530 s each on 16 vCPUs (AMD EPYC, Intel Xeon).", "r²SCAN optical spectrum in VASP, 4 runs (100 atoms): 411 to 711 s each on 16 vCPUs (Intel Xeon).", "r²SCAN response to a field in VASP, 2 runs (100 atoms): 1,929 to 1,934 s each on 16 vCPUs (AMD EPYC, Intel Xeon).", "r²SCAN+rVV10 force constants in VASP, 2 runs (100 atoms): 396 to 436 s each on 16 vCPUs (AMD EPYC, Intel Xeon)."]}